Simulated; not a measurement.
{"formula": "Sc3Ag4Ge2Si2", "space_group": "Immm", "property": "optical response and colour of a metal", "method": {"name": "r²SCAN", "program": "dft", "known_error": "In our tests on 21 metals, its reflectance near 633 nm missed the measured one by 4 percentage points in the median, but by 19 to 28 in copper, TiN and AuAl₂, and in an earlier test by 38 in VN."}, "notes": ["The spectrum is that of independent particles, without local fields or spin–orbit coupling. The free electrons' damping isn't calculated, but taken as 0.1 eV. The transitions between bands are smeared by 0.1 eV, and their lifetimes, which would smooth peaks and dips, are left out.", "A reflectance is a flat surface's at normal incidence, and the colour is that of its mirror reflection in daylight. They and ε are means over polarisations. The film is free-standing and has that mean ε, and the sunlight is AM1.5G. The sphere is far smaller than the wavelength, and a value for a range is a mean over photon energy.", "r²SCAN puts the filled d bands of Ag too high, so any transitions from them begin too low, in a true metal by some tenths of an eV.", "The lowest plasmon is taken as the first energy at which ε₁ rises through zero with an ε₂ under 2, or under 5 if that zero is sharp. The strongest peak of energy loss can lie far higher. Over 8 eV ε₁ often grazes zero, so the plasmon can be many eV wide, and another zero could have counted. Its energy hasn't been tested against measurement."], "values": {"unscreened_plasma_energy_of_free_electrons_eV": 2.9, "least_unscreened_plasma_energy_over_polarisations_eV": 1.96, "polarisation_of_plasmon_and_onset": "along a", "lowest_plasmon_eV": 14.48, "interband_onset_eV": null, "reflectance_percent": {"450 nm": 50, "550 nm": 51, "633 nm": 51, "650 nm": 51}, "permittivity_at_633_nm": {"ε1": 9.5, "ε2": 23}, "interband_ε2": {"0.5 eV": 31, "0.75 eV": 20, "1 eV": 18, "1.25 eV": 18, "1.5 eV": 17, "2 eV": 23, "3 eV": 18, "5 eV": 8.2}, "colour_CIELAB": {"L*": 77, "a*": 1, "b*": 1, "C*": 1}, "sunlight_absorbed_by_an_opaque_piece_percent": 49, "daylight_through_a_10_nm_film_percent": 21, "width_of_hyperbolic_range_eV": 0.0, "absorption_of_a_small_sphere_in_water_um2_per_um3": {"400 to 700 nm": 12, "700 to 1350 nm": 4.8}, "mean_interband_ε2_from_800_to_2500_nm": 19}, "structure": {"cell": {"a": 4.115, "b": 6.968, "c": 13.784}, "sites": [["Sc", "2a", 0, 0, 0], ["Sc", "4j", 0.5, 0, 0.3769], ["Ag", "8l", 0, 0.3001, 0.3254], ["Ge", "4h", 0, 0.1837, 0.5], ["Si", "4i", 0, 0, 0.2162]], "relaxed_in": "r²SCAN", "starting_structure": "a calculated one from the Open Quantum Materials Database"}, "ground_state": {"method": "r²SCAN", "program": "dft", "energy_above_hull_meV_per_atom": 79, "magnetic_order": "none"}, "notes_on_the_results": {"notes": ["The free electrons' plasma energy is 2.90 eV (3.6 along a, 2.9 along b and 2.0 along c). The plasmon is given for light polarised along a, where the crystal conducts best. That polarisation's ε₁ first rises through zero at 1.00 eV, but with an ε₂ of 14 that is too damped to count as a plasmon. The lowest zero that is sharp, or has little loss, is the plasmon at 14.48 eV.", "Up to 8 eV, the mean ε₂ of the transitions between bands has a local peak of 23 at 2.0 eV. For light polarised along a, the ε₂ of the transitions between bands is already over 1 at 0.3 eV, the lowest energy that is looked at, so no onset is given. A clear window, in which it stays under 1 just above the plasmon, is looked for only where the plasmon lies under 5 eV.", "At 633 nm, depending on the polarisation, it reflects 49% along a, 52% along b and 53% along c, a contrast of 3 points by the unrounded values.", "The absorption of a small sphere of it in water has no strong, clear peak between 0.5 and 5 eV, but rises to 65 μm² per μm³ by 5 eV. The sphere's plasmon needs ε₁ near −3.5 and a small ε₂.", "From 0.3 eV, the lowest energy that is looked at, to 0.99 eV, ε₁ is negative for one polarisation and positive for another, and that is the widest of several such stretches. But to count as hyperbolic it has to be larger in size than ε₂ in both, and no such range is 0.05 eV wide. Within that stretch it comes nearest at 0.77 eV, where ε is −12 + 18i along a, 4.1 + 23i along b and 15 + 24i along c."]}, "run_times": {"this_property": ["r²SCAN single point with independent-particle optics (11 atoms, 432 k-points, 147 bands, k·p interpolation between the k-points): 77 s on 4 vCPUs (AMD EPYC)."]}}